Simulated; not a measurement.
{"formula": "MoP2", "space_group": "Cmc2_1", "property": "band gap", "method": {"name": "HSE06, without phonons or spin–orbit coupling", "program": "dft", "known_error": "In our tests HSE06 closed several narrow gaps, of up to 0.3 eV, and an optical one of 0.75 eV. A zero can also be false where the real crystal has a lower symmetry."}, "caution": "The crystal's structure or ground state is in some doubt; see the notes after the results.", "values": {"band_gap_eV": 0.0}, "measured": ["Measured: band gap 0 eV (orthorhombic Cmc21, metallic, no gap)."], "structure": {"cell": {"a": 3.16, "b": 11.199, "c": 5.004}, "sites": [["Mo", "4a", 0, 0.0934, 0], ["P", "4a", 0, 0.2996, 0.1967], ["P", "4a", 0, 0.4312, 0.881]], "relaxed_in": "r²SCAN", "starting_structure": "a calculated one from the Materials Project"}, "ground_state": {"method": "r²SCAN", "program": "dft", "energy_above_hull_meV_per_atom": 0, "band_gap_eV": 0.0, "magnetic_order": "none"}, "notes_on_the_results": {"notes": ["The valence and conduction bands overlap, by at least 0.50 eV.", "The remaining notes are on the crystal's structure and ground state.", "Learned potentials relaxed some other structures of this formula and put them higher, and DFT didn't calculate them, so one may still be lower."]}, "run_times": {"this_property": ["HSE06 single point with band energies (6 atoms, 162 k-points, bands at 5 k-points): 72 s on 16 vCPUs (Intel Xeon)."]}}